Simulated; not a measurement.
{"material": "amorphous Ge₉In₇Te₇₂S₁₂", "nominal_atomic_percent": {"Ge": 9.0, "In": 7.0, "S": 12.0, "Te": 72.0}, "how_its_cells_were_made": "A learned potential (a NEP) cooled 6 melts of about 100 atoms (starting temperature 1200 K) at 0.7 K/ps, under 0.3 GPa, and another, PET-MAD, annealed them. VASP, in r²SCAN+rVV10 without spin, then relaxed each glass's atoms and volume at 0 K. The melts were cooled under a load, which was chosen to bring six trial glasses near their measured densities. So fast a quench leaves more disorder than a real glass has, and the composition may really crystallise or unmix.", "cell": "Number 1 of 6. One cell's values scatter about the glass's.", "atoms_in_the_cell": {"Ge": 9, "In": 6, "S": 12, "Te": 70}, "structure": {"method": "A learned potential's quench, last relaxed in r²SCAN+rVV10 by our DFT code.", "cubic_cell_side_angstrom": 14.899, "positions_angstrom": {"Ge": [[1.32, 3.59, 7.79], [9.12, 9.04, 9.21], [11.76, 11.56, 8.16], [5.95, 1.46, 13.94], [5.58, 14.69, 2.11], [1.53, 8.98, 6.99], [0.93, 7.05, 9.9], [7.68, 13.43, 14.5], [3.99, 8.66, 9.5]], "In": [[13.26, 0.51, 12.19], [6.89, 7.11, 1.8], [7.79, 4.8, 13.99], [14.31, 12.67, 6.25], [6.88, 6.18, 9.79], [13.39, 2.25, 6.03]], "S": [[6.16, 6.56, 14.43], [7.75, 14.4, 1.63], [7.2, 2.7, 0.31], [14.35, 4.39, 6.92], [12.4, 11.09, 6.09], [2.03, 8.85, 10.64], [7.63, 7.85, 8.1], [7.15, 14.84, 12.79], [4.95, 7.24, 10.9], [4.46, 0.25, 0.21], [3.59, 8.09, 7.34], [0.04, 7.56, 7.9]], "Te": [[14.8, 2.65, 11.19], [10.53, 0.58, 11.52], [0.63, 0.39, 5.63], [10.87, 14.12, 4.94], [14.7, 9.27, 13.64], [12.32, 3.2, 3.57], [10.82, 12.39, 2.76], [11.4, 8.29, 3.05], [5.66, 11.58, 6.91], [13.94, 6.64, 11.68], [12.78, 4.43, 10.45], [1.57, 5.6, 4.7], [12.81, 13.9, 8.65], [4.28, 8.28, 2.6], [2.34, 11.52, 0.24], [8.99, 5.27, 11.5], [13.47, 6.23, 1.6], [1.59, 13.09, 10.84], [3.64, 8.87, 14.9], [11.94, 5.29, 14.36], [7.84, 14.85, 8.81], [3.17, 5.53, 2.44], [12.15, 9.7, 14.48], [11.23, 1.55, 7.64], [13.1, 7.14, 5.0], [12.81, 0.91, 0.14], [8.61, 9.36, 1.7], [3.99, 0.67, 7.44], [6.85, 5.91, 4.36], [1.46, 11.43, 7.84], [7.82, 9.95, 4.26], [4.89, 0.09, 10.06], [0.95, 14.18, 0.07], [3.22, 3.68, 6.0], [10.49, 7.86, 13.08], [0.36, 11.63, 3.59], [6.32, 11.23, 14.37], [5.06, 11.08, 9.51], [9.81, 4.83, 1.17], [1.05, 3.16, 14.3], [10.1, 12.52, 14.23], [6.12, 3.85, 8.42], [2.7, 0.6, 11.79], [9.16, 11.4, 8.06], [9.62, 12.34, 11.52], [2.46, 4.93, 9.72], [3.35, 4.68, 13.93], [10.3, 1.33, 3.25], [5.11, 1.81, 3.72], [11.4, 7.85, 8.91], [9.94, 4.17, 7.35], [6.65, 0.63, 6.39], [3.32, 12.18, 5.34], [8.53, 9.61, 11.73], [14.29, 12.81, 12.45], [13.29, 13.05, 1.64], [4.8, 3.06, 12.21], [12.68, 9.98, 10.02], [10.66, 5.49, 5.03], [1.24, 2.93, 2.18], [1.91, 0.24, 2.57], [4.05, 11.93, 12.96], [7.57, 3.32, 3.94], [5.04, 12.27, 3.07], [9.96, 8.54, 5.48], [0.95, 7.33, 0.53], [0.88, 8.91, 4.41], [8.01, 2.55, 10.02], [0.84, 1.08, 8.45], [10.27, 1.59, 14.12]]}}, "density": {"method": "The volume that VASP's r²SCAN+rVV10 gave after the learned potential's quench.", "known_error": "It was about 4% under the measured density in 32 chalcogenide glasses and films.", "g_per_cm3": 5.35}, "thermal_conductivity": {"method": "Calculated by the harmonic theory of Allen and Feldman, in r²SCAN+rVV10 without spin, by our plane-wave PAW DFT code. That relaxed the cell's atoms again at its volume, to 0.003 eV/Å, and found its force constants by perturbation theory, at 300 eV and Γ. They were interpolated to 4×4×4 wavevectors. The long-ranged forces of the Born charges are left out in this cell, where the filled and empty levels at that k-point, which may be a defect's, lie within 0.5 eV, and the levels there are smeared by 0.05 eV. A mode's diffusivity sums its couplings to the others by the heat flux, and we gave that sum's delta function a Gaussian's standard deviation of 0.29 meV, which is four spacings of the lower half of the modes. The modes have Bose–Einstein statistics, and the structure is frozen at every temperature. Anharmonicity, the long free paths of sound waves, any electrons' heat and a film's interfaces are left out.", "known_error": "It usually reads low, and it failed its check on changes. For about 35 chalcogenide glasses and films at room temperature, it gave a median of about 0.75 of the measured value, and 0.6 to 1.15 for eight in ten. Most bulk selenides read about 0.7, as did Ge₂Sb₂Te₅, the best-measured film, while one laboratory's films and two Te-rich glasses mostly read high. It followed the changes among bulk Ge–Ga–Se glasses, but among like tellurides it did worse than assuming none. Other temperatures are unchecked, and many such glasses soften or crystallise below 600 K.", "at_300_k_w_per_m_k": 0.126, "along_x_y_and_z_at_300_k_w_per_m_k": [0.123, 0.133, 0.123], "by_temperature_w_per_m_k": {"100 K": 0.12, "150 K": 0.124, "200 K": 0.125, "250 K": 0.126, "300 K": 0.126, "400 K": 0.127, "500 K": 0.127, "600 K": 0.127}}, "run_times": ["r²SCAN+rVV10 relaxation, perturbation theory and Allen–Feldman sums in our DFT code (97 atoms): 933 s on 16 vCPUs (AMD EPYC)."]}